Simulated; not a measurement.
{"formula": "SrCu4Ge2", "space_group": "Cmmm", "property": "orbital make-up of the electronic states", "method": {"name": "r²SCAN, with Löwdin's projections of the states", "program": "our DFT code", "known_error": "In our tests on 61 crystals, our DFT code and VASP agreed within 0.05 eV on a centre and 1 point on a share nine times in ten, but another choice of orbitals often changes a share by 10 to 60% of itself, and typically moves a centre by 0.1 eV, or by 0.3 for an early metal's d and 0.7 for a metal's p."}, "notes": ["Our DFT code projects the states on free atoms' orbitals, made orthogonal by Löwdin's method, and our own script averages over energy, so counts and shares are approximate.", "A shell's centre is the mean energy of the middle 80% of its filled states, over all its element's atoms, and its marks are the means around their 10% and 90% points. Its count includes its share of the bonds, so a formally empty shell has one too.", "Energies are from the Fermi level, and states are counted down to −12 eV, or −17 for Ge 4s and Ge 4p. A shell may have gaps between its marks, so its centre is a mean and needn't be a level. Weight in a distant band can pull a mark far out, and the centre too.", "Densities of states are of both spins, and are converged to about 5%, except beside narrow peaks and in dips. Those at the Fermi level are averaged over about 0.1 eV, so beside a steep edge they take in its tail.", "The rest of the states lies in shells that aren't named, such as most elements' outer s, or in no orbital, as between the atoms. Most metals' empty p shells aren't projected on, so their neighbours' counts and shares take in part of that weight.", "The empty d shell of Sr is projected on for the shares, and not for the counts.", "The d shell of Sr is wide enough to take in part of the neighbours' states, so its weight at the Fermi level can be too high."], "structure": {"cell": {"a": 4.174, "b": 13.263, "c": 4.203}, "sites": [["Sr", "2a", 0, 0, 0], ["Cu", "4i", 0, 0.3044, 0], ["Cu", "4j", 0, 0.1953, 0.5], ["Ge", "4j", 0, 0.3961, 0.5]], "relaxed_in": "r²SCAN", "starting_structure": "a calculated one from the Alexandria database"}, "values": {"filled_shells": {"Cu 3d": {"electrons_per_atom": 9.8, "centre_eV": -3.14, "lower_mark_eV": -4.3, "upper_mark_eV": -2.1}, "Ge 4s": {"electrons_per_atom": 1.6, "centre_eV": -8.76, "lower_mark_eV": -10.5, "upper_mark_eV": -2.8}, "Ge 4p": {"electrons_per_atom": 3.5, "centre_eV": -3.03, "lower_mark_eV": -5.9, "upper_mark_eV": -0.5}}, "states_at_the_fermi_level_per_eV_per_atom": 0.32, "mean_states_per_eV_per_atom_in_ranges_from_the_fermi_level": {"−1.5 to 0 eV": 0.42, "−0.3 to 0 eV": 0.38, "0 to 0.3 eV": 0.31, "0 to 1.5 eV": 0.28}, "shares_at_the_fermi_level_percent": {"Ge 4p": 38, "Cu 3d": 20, "Sr 4d": 16, "Ge 4s": 4, "the rest": 23}, "states_at_the_fermi_level_per_eV_per_atom_of_its_element": {"Sr 4d": 0.36, "Cu 3d": 0.11, "Ge 4s": 0.047, "Ge 4p": 0.43}}, "ground_state": {"method": "r²SCAN", "program": "our DFT code", "energy_above_hull_meV_per_atom": 64, "magnetic_order": "none"}, "notes_on_the_results": {"notes": ["Within 1.5 eV of the Fermi level the density of states, per eV and atom and averaged over about 0.1 eV, is highest (0.62) at the lower end of that range. Within 1.5 eV of the Fermi level it is lowest (0.26) at +0.85 eV."]}, "run_times": {"this_property": ["Our DFT code, r²SCAN single point with density of states, 2 runs (7 atoms, 9×9×9 k-mesh, 4,624-point k-mesh for the density of states): 35 s each on 16 vCPUs (AMD EPYC).", "Of these, the runs added for the analysis of the shells (methods run: r²SCAN) used 9.3 vCPU-minutes.", "Of these, the runs added for the analysis of the Fermi level (methods run: r²SCAN) used 9.3 vCPU-minutes.", "A calculation may also rest on runs that weren't added for it."]}}